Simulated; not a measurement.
{"formula": "K4Ru2OBr10", "space_group": "I4/mmm", "property": "refractive index and optical absorption", "method": {"name": "r²SCAN+rVV10 by independent particles, moved to HSE06's gap, without excitons, local fields, phonons or spin–orbit coupling", "program": "dft", "known_error": "In our tests on 54 crystals with direct gaps over 1.2 eV, it missed the refractive index measured below the gap by 3% on average, while Abbe numbers were about a quarter too high, and absorption near the edge was often only half the measured."}, "notes": ["The onsets share the error of HSE06's gap. In our tests on 13 compounds of Ru, Rh or Os without moments, to which it gave under 2.3 eV, HSE06's gap was always wider than the measured one, by 0.35 eV on average.", "Coordinates of k are in the reciprocal axes of the conventional cell."], "caution": "Some of these results are doubtful; see the notes after them.", "values": {"refractive_index_at_long_wavelengths": 2.38, "electronic_permittivity": 5.86, "refractive_index_at_589_nm": 3.65, "refractive_index_at_589_nm_by_polarisation": {"across c": 2.23, "along c": 6.48}, "birefringence_at_long_wavelengths": 0.962, "birefringence_at_589_nm": 4.253, "abbe_number": null, "onset_of_direct_absorption_at_1_per_μm_eV": 1.66, "onset_above_band_gap_eV": 0.22, "onset_of_direct_absorption_at_10_per_μm_eV": 1.71, "direct_absorption_at_589_nm_per_μm": 16, "efficiency_of_an_ideal_solar_cell_0.5_μm_thick_by_direct_absorption_percent": 25.4}, "structure": {"cell": {"a": 7.461, "c": 17.485}, "sites": [["K", "4c", 0, 0.5, 0], ["K", "4d", 0, 0.5, 0.25], ["Ru", "4e", 0, 0, 0.1022], ["O", "2a", 0, 0, 0], ["Br", "4e", 0, 0, 0.2444], ["Br", "16m", 0.2395, 0.2395, 0.1125]], "relaxed_in": "r²SCAN+rVV10", "starting_structure": "a guess, made by putting other elements into another crystal's structure, and relaxing or resizing it with learned potentials"}, "ground_state": {"method": "r²SCAN+rVV10", "program": "dft", "energy_above_hull_meV_per_atom": 2, "magnetic_order": "none"}, "notes_on_the_results": {"notes": ["Every transition is moved up by 0.70 eV, which makes the least direct gap 1.49 eV, as in HSE06. The band gap in HSE06 is 1.44 eV, and without phonons nothing is absorbed between the two.", "The transition across r²SCAN+rVV10's least direct gap, at the zone-boundary point k = (0.5, 0.5, 0), is forbidden or nearly so: its Kane energy 2|p|²/m is under 0.01 eV. The first transition at that point whose mean Kane energy is 1 eV or more lies 1.88 eV higher.", "Some polarisation reaches 1 per μm at 1.63 eV, and at 1.73 eV all of them do, a spread of 0.10 eV. By axis, it is first reached at 1.73 eV across c and 1.63 eV along c.", "Up to 8 eV, the mean ε₂, smoothed by 0.1 eV, has 5 peaks, of which the lowest in energy and the most prominent are 9.0 at 1.8 eV, 10 at 2.2 eV, 4.1 at 3.9 eV and 3.0 at 5.3 eV.", "Light of 589 nm lies above the direct gap, so the index there is the real part of a complex one, which we haven't tested and which can change fast with the wavelength. The mean index doesn't rise from 656 nm to 486, where it is 1.74 and 1.71, so it has no Abbe number.", "The mean indices, the absorption, its onsets and the efficiency are from n and k averaged over the three principal polarisations, whose permittivities are the eigenvalues of the complex tensor. The electronic permittivity is the mean of those eigenvalues in the static limit, and so needn't be the mean index squared. At 589 nm the three polarisations have indices of 2.23, 2.23 and 6.48, and coefficients 4πk/λ of 0.74, 0.74 and 47 per μm. Where the polarisations differ much, a real film or powder can be far from their mean, depending on its grains' size and orientation.", "Sunlight (AM1.5G) offers 31.1 mA/cm² above the band gap of 1.44 eV, of which a film 500 nm thick on a mirror, with no reflection at its front, absorbs 24.2. With only the radiative loss of a perfect absorber with that gap, a film's efficiency would be 25.4%.", "Spin–orbit coupling, which is left out, narrows the band gap by 0.09 eV, and may move the onsets by as much.", "The remaining notes are on the crystal's structure and ground state.", "At its size, the gap in r²SCAN+rVV10 is typically 20 to 40% too narrow, by our tests, and can be under half the real one."]}, "run_times": {"this_property": ["HSE06 single point with band energies (17 atoms, 32 k-points, bands at 3 k-points): 19 s on 16 vCPUs (AMD EPYC).", "r²SCAN+rVV10 single point with independent-particle optics (17 atoms, 75 k-points, 168 bands, k·p interpolation between the k-points): 58 s on 4 vCPUs (Intel Xeon).", "r²SCAN+rVV10 single point with independent-particle optics (17 atoms, 75 k-points, 1 k-point for the optics, 37 empty bands): 41 s on 4 vCPUs (Intel Xeon).", "Together these used 12 vCPU-minutes."]}}